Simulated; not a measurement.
{"formula": "Ti6RuSn2", "space_group": "P-62m", "property": "a calculation that gave no result", "of": {"calculation": "the spins' linear response", "settings": {"transition": "Néel", "functional": "r2SCAN"}}, "method": {"name": "the spins' linear response, for the crystal as relaxed in r²SCAN", "program": "dft"}, "caution": "The crystal's structure or ground state is in some doubt; see the notes after the results.", "structure": {"cell": {"a": 7.652, "c": 3.172}, "sites": [["Ti", "3f", 0.3825, 0, 0], ["Ti", "3g", 0.7457, 0, 0.5], ["Ru", "1a", 0, 0, 0], ["Sn", "2d", "1/3", "2/3", 0.5]], "relaxed_in": "r²SCAN", "starting_structure": "a calculated one from the Alexandria database"}, "ground_state": {"method": "r²SCAN", "program": "dft", "energy_above_hull_meV_per_atom": 104, "magnetic_order": "antiferromagnetic"}, "notes_on_the_results": {"notes": ["The calculation in r²SCAN gave no ordering temperature. The response couldn't be completed, as happens where a moment dies on the finer mesh or the state is unstable, so there are no values.", "The remaining notes are on the crystal's structure and ground state.", "Only some starts reach its moments, and DFT often gives such a metal moments that the real one lacks, so this one's may not be real."]}, "run_times": {"this_calculation": ["r²SCAN single point (18 atoms, 48 k-points, spin-polarised, light settings): 1.9 min on 4 vCPUs (Intel Xeon).", "r²SCAN single point with exchange couplings, stopped by an error (18 atoms, 384 k-points, spin-polarised): 72 min on 16 vCPUs (Intel Xeon).", "Together these used 19 vCPU-hours."]}}